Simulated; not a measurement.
{"film": "amorphous In–Zn oxide (In:Zn = 1:2)", "defect": "one or two trapped holes", "series": "Trapped holes in amorphous In–Zn oxide (In:Zn = 1:2), from site to site", "method": "Plane-wave PAW DFT in our DFT code, at the one k-point (¼, ¼, ¼) and at the film's own fixed lattice. r²SCAN found the structures, with the middle of a smooth cutoff at 330 eV in the searches and then at 540 eV. HSE06, DD-PBE0 and HISS are single points at those structures, at 510 eV. DD-PBE0 has 1/ε∞ = 0.249 of exact exchange, by the film's calculated ε∞, and HISS is a double range-separated hybrid. An even number of electrons was relaxed without spin, and then tested for a lower magnetic state in r²SCAN, but not in the hybrids. \"HSE06, relaxed\" is no single point, but has each structure converged again in HSE06. At each charge DFT relaxed starting structures about the site. Where a first round of those gave a form of the wanted sort, with an even number of electrons, a learned potential proposed more. The lowest form of that sort was taken, which needn't be the lowest in the cell. Where hops were searched, it then settled, step by step, into any lower minimum that it reaches with its charge kept, either over less than 0.2 eV or, if that minimum is no hop away, by a way no higher than its lowest hop. The film wasn't annealed about it. No atom comes or goes, and charge 0 is the perfect film. At +2 two O are bonded, as a peroxide. The first starts lay within about 3.5 Å of the chosen O, and were followed wherever they relaxed to. At +1 one hole is trapped, within 4.2 Å of the chosen O, and may lie on other atoms. A single hole counts as trapped if two atoms have at least 0.45 of its spin in r²SCAN, by Hirshfeld's moments. r²SCAN tends to spread a hole, and to distort the film too little about it. It may find none where a hybrid would, and the hybrids' single points may bind one too weakly. That, or a missed form, would make the correlation energy U too low. So a hole was also relaxed in HSE06 directly, with the metals pushed back from one O near the defect, and the spin set there. It began from r²SCAN's lowest minimum, or from the form with no hole, and r²SCAN's starts may include its result. In \"HSE06, relaxed\", levels and comparisons between sites take the lower of the two forms, unless that hole went over 4.2 Å away. Where it's over 0.1 eV the lower, those comparisons leave out the other methods' values that involve this charge, as a film's means always do. They leave out those values in every method where HSE06's hole didn't stay at the defect, and r²SCAN's lies over 0.2 eV above one that spread or went elsewhere. A formation energy has the Fermi level at the same method's conduction edge and has Kumagai and Oba's correction for a charge's images. A level (q/q′) is the Fermi level at which those charges' lowest forms tie. Unless they say otherwise, levels are counted from the same method's conduction edge in the perfect cell, with its atoms at rest, so a positive one is in the band. The valence edge is that cell's highest filled level, and a level under it means that the holes would rather be in the band. Two charges' forms may lie at different places, and what is calculated from both then includes the energy of that move. The edges are from a 2×2×2 mesh through Γ. Electrons that spread over more than a quarter of the atoms are the band's, and give no value. Atoms' charges and spins, lengths and harmonic wavenumbers are r²SCAN's, the last with all but the defect's own atoms held. A free energy adds the ideal gases, those atoms' modes and an O₂'s spin states, less the chosen O's three modes for each O of the film that those atoms include or replace, and no other change in the film's vibrations or edges. To see whether the glass itself had relaxed, each of r²SCAN's forms was undone and relaxed, which can miss a gain. A form one hop away wasn't, and may include one. It's the end of a hop that was recorded, and others may end lower. In, Ga and Zn count as bonded to O, F or N within 2.65, 2.35 and 2.5 Å, and to Cl within 0.35 more. Two anions are bonded within 2.1 Å, or 2.3 with Cl. A metal's count of O leaves out an added O₂. Its bond to O is broken or made if it passes that length by 0.15 Å on both sides. Coordinates are in Å from the middle of the defect's anions, or from the O that has most of a lone hole, as are a form's distances to the chosen site and to other forms. The film's change leaves out any atom that is added or taken out, with its bonds.", "film's_making": "The film is modelled by 7 cubic, periodic and stoichiometric cells of 156 atoms, with no surface and no hydrogen of their own. A learned potential cooled each from a melt, at 10 K/ps from 1,900 to 700 K, at no pressure. 1 more of this film's cells was dropped for beginning to crystallise. r²SCAN relaxed the cells to zero pressure, though a cube keeps a shear stress of about 1 GPa, and aged them: it put a vacancy (neutral, and +2) or a proton at each O, or a hydride beside each metal atom, relaxed, undid that and relaxed again, and kept any form that was over 0.04 eV lower with no O–O or metal–metal bond. A wider search can still find lower ones. A sputtered or ALD film isn't made so, and its structure may differ.", "known_errors": "At 30 sites of ten such defects in three compositions, r²SCAN's search was repeated with up to twice the starts and other random shakes. Of their 55 forms, 51 kept their energy within 0.05 eV. The other four differed by 0.3 to 0.5 eV (20 to 35% of r²SCAN's mean gap), two each way, so a search can miss a lower form. In cells four times as large, relaxed again in r²SCAN at the lower cutoff and with no new search, 55 formation energies moved by 0.13 eV, and 39 levels by 0.12 (root mean squares; both about 9% of that gap). Those of charged added O, of two holes and of two trapped electrons moved by up to 0.5. One lone hole spread further there. At the same structures, 16 r²SCAN levels differed in VASP by 0.04 eV, and 47 formation energies by 0.08 (root mean squares; 3 and 6% of that gap). From each method's conduction edge, 27 two-electron levels of added O, and of N, F or Cl in an O's place, lay on average 0.60 eV higher in r²SCAN than in the RPA with G₀W₀'s edge, and 0.42 higher in HSE06 (20 and 14% of G₀W₀'s gap). DD-PBE0's and HISS's differed from the RPA's by 2 and 4% of it (root mean squares).", "lab_check": "No energy or level of this defect in an amorphous film was compared with a measurement, so those and their trends with composition are unchecked. We found no sound measured energy of a peroxide of In, Ga or Zn. In crystals, the enthalpies of making Li₂O₂, SrO₂ and BaO₂ from their metals' oxides and O₂ were compared with measured ones, at 298 K and with r²SCAN's harmonic modes. HSE06's were too high by 0.29 eV for each added O (a root mean square; 49% of their size), which misses our bar of 0.2 eV, DD-PBE0's by 49%, HISS's by 41% and r²SCAN's by 27%. HSE06's changes between metals were off by 17% of the measured changes, within our bar of 50%. In crystalline β-Ga₂O₃ a spin resonance is put down to a hole that traps itself on one O, though that is disputed. r²SCAN's search found none there, which is a miss. HSE06's direct relaxation was added after that, and so doesn't count, but traps one, with its level 0.14 eV (3% of the gap) over the valence edge. HSE06's gap of amorphous InGaZnO₄ is 21% under measured ones, and DD-PBE0's and HISS's are 8 to 9% over.", "cell": {"atoms": "In24 Zn48 O84", "side_Å": 12.48, "film's_density_g/cm³": 6.17}, "site": "cell 4, site 128, an O that was chosen for having the largest share of its cell's highest filled level in r²SCAN", "that_O_in_the_perfect_film": {"its_metals_(and_how_many_O_each_has)": "Zn at 1.92 Å (4 O), Zn at 1.94 Å (4 O), In at 2.09 Å (5 O), Zn at 2.10 Å (5 O)", "Bader_charge_e": -1.29, "electron's_potential_energy_over_the_mean_at_O_eV": 0.43, "atoms_within_3.5_Å_of_it_xyz": "O 0.00 0.00 0.00; Zn -0.03 -1.59 1.07; Zn -0.75 0.62 -1.68; In -0.14 1.93 0.80; Zn 2.07 0.01 -0.34; O 1.92 -1.77 0.53; O 1.78 2.02 -0.23; O -1.28 2.36 -0.99; O -1.43 -2.62 0.06; O -1.95 1.71 1.82; O -1.78 -0.67 -2.59; O 0.48 1.14 -3.12; O 0.44 0.90 3.23"}, "cell's_gap_eV": {"r²SCAN": 0.91, "HSE06": 2.02, "DD-PBE0": 2.7, "HISS": 2.91, "HSE06, relaxed": 2.09}, "calculated_static_permittivity_in_the_correction": 14.1, "charges": [{"charge": "+2", "starting_structures": "45, of which 4 shared their charge with a band, or had no bond to hold it", "it_is": "a peroxide ion", "bonds": ["O–O at 1.522 Å"], "its_anions": [{"atom": "O", "its_metals_(and_how_many_O_each_has)": "Zn at 2.06 Å (5 O), In at 2.21 Å (6 O), In at 2.49 Å (6 O)", "Bader_charge_e": -0.74}, {"atom": "O", "its_metals_(and_how_many_O_each_has)": "Zn at 1.99 Å (4 O), In at 2.16 Å (6 O)", "Bader_charge_e": -0.72}], "from_the_chosen_site_Å": 4.92, "film's_change": {"furthest_move": "O by 1.82 Å", "move_over_0.5_Å": "3 O, 1 In and 2 Zn", "bonds_broken": "2 In–O and 2 Zn–O", "bonds_made": "2 In–O and 2 Zn–O"}, "atoms_within_3.5_Å_xyz": "O -0.51 -0.35 0.44; O 0.51 0.35 -0.44; Zn -1.71 -0.60 -1.22; In -0.42 2.14 0.34; Zn 0.93 -0.63 -2.12; In 0.69 -0.50 2.30; O 0.95 1.64 1.98; O -2.31 1.29 -0.74; O 2.64 -0.59 1.39; O -1.05 -2.91 -0.64; O -0.80 -0.62 -3.02; Zn -1.43 -2.72 1.21; Zn 2.88 -1.67 -0.19; O 1.75 -2.33 -1.70; O 0.14 -2.50 2.36", "its_own_atoms'_wavenumbers_cm⁻¹": [815, 484, 433, 273, 224, 136], "formation_energy_eV": {"r²SCAN": 2.61, "HSE06": 2.87, "DD-PBE0": 3.48, "HISS": 3.72, "HSE06, relaxed": 2.96}, "of_which_the_images'_correction_in_r²SCAN_eV": 0.37}, {"charge": "+1", "starting_structures": "12, of which 12 spread the hole over many atoms", "no_form_in_r²SCAN": "r²SCAN found none here.", "the_hole_as_it_relaxed_in_HSE06_directly,_with_that_method's_lengths_and_spins": {"atoms_with_at_least_0.1_of_the_hole's_spin": [{"atom": "O", "its_metals_(and_how_many_O_each_has)": "Zn at 2.09 Å (5 O), In at 2.23 Å (5 O), In at 2.29 Å (6 O)", "spin": 0.62}, {"atom": "O", "its_metals_(and_how_many_O_each_has)": "Zn at 1.99 Å (4 O), Zn at 2.00 Å (4 O), Zn at 2.05 Å (5 O), In at 2.10 Å (5 O)", "spin": 0.25, "from_the_first_Å": 2.44}], "from_the_chosen_site_Å": 2.64, "from_the_other_charges'_forms_Å": {"+2": 2.6}, "film's_change": {"furthest_move": "Zn by 0.37 Å"}, "formation_energy_eV": {"HSE06, relaxed": 1.76}}}], "levels_from_the_conduction_edge_eV": {"(+2/0)": {"r²SCAN": -1.31, "HSE06": -1.44, "DD-PBE0": -1.74, "HISS": -1.86, "HSE06, relaxed": -1.48}, "(+2/+1)": {"HSE06, relaxed": -1.2}, "(+1/0)": {"HSE06, relaxed": -1.76}}, "those_levels_over_the_valence_edge_eV": {"(+2/0)": {"r²SCAN": -0.39, "HSE06": 0.58, "DD-PBE0": 0.96, "HISS": 1.04, "HSE06, relaxed": 0.61}, "(+2/+1)": {"HSE06, relaxed": 0.89}, "(+1/0)": {"HSE06, relaxed": 0.34}}, "correlation_energy_U,_the_second_electron's_level_less_the_first's_eV": {"HSE06, relaxed": -0.55}, "notes": ["In r²SCAN the level (+2/0) is under the valence edge, so that charge's holes would rather be in the band."], "note_on_the_runs": "A run of rough relaxations has up to four, with the time of all and the steps of the longest.", "run_times": ["rough r²SCAN relaxations of a search, in our DFT code, 31 runs (156 atoms): 158 to 1,867 s each on 4 vCPUs (AMD EPYC, Intel Xeon).", "relaxations with a learned potential, and not DFT (156 atoms): 5 s on one shared H100.", "r²SCAN relaxation and single point, in our DFT code (156 atoms): 184 s on 8 vCPUs (AMD EPYC).", "single points in HSE06, DD-PBE0, HISS, with the search for lower states, in our DFT code (156 atoms): 51 s on one H100.", "HSE06 relaxation and single point, in our DFT code, 2 runs (156 atoms): 20 to 54 s each on one H100.", "r²SCAN force constants by finite differences, in our DFT code, 2 runs (156 atoms): 168 to 831 s each on 8 vCPUs (AMD EPYC, Intel Xeon).", "r²SCAN relaxation and single point, in our DFT code (156 atoms): 18 s on one H200.", "rough r²SCAN relaxations of a search, in our DFT code (156 atoms): 7 s on one H200.", "single points in HSE06, DD-PBE0, HISS, with the search for lower states, in our DFT code (156 atoms): 35 s on one H200.", "HSE06 relaxation and single point, in our DFT code (156 atoms): 27 s on one H200.", "single points in r²SCAN, HSE06, DD-PBE0, HISS, with the search for lower states, in our DFT code (156 atoms): 111 s on one H200.", "single points in HSE06, with the search for lower states, in our DFT code (156 atoms): 34 s on one H200."]}